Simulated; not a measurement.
{"what": "the Si 2p and O 1s XPS lines at a defect", "defect": "a dangling bond on Si, backed by three Si", "place": "0.7 Å into the Si from interface 4, the lower (001) face of Si under SiO₂", "stack": "La-doped HfO₂/SiO₂ on Si(001)", "series": ["XPS lines: the dangling bonds of one stack, in a stack of La-doped HfO₂/SiO₂ on Si(001)"], "model": "The clean cell has 287 atoms and is 10.9 × 10.9 Å in the plane. It repeats 16 Å of Si, 6 Å of amorphous SiO₂, 11 Å of amorphous HfO₂ and 6 Å of amorphous SiO₂, with no vacuum. The cell is a periodic stack of 16 Å of Si(001), at its own r²SCAN lattice in the plane, and 11 Å of amorphous HfO₂, of about 9.0 g/cm³, with 6 Å of amorphous SiO₂ between them on each side. Two La atoms (1.7×10¹⁴ cm⁻²) lie at each interface of the SiO₂ with the HfO₂, as a dipole layer. The channel's two faces have 24 Si–O and 4 Si–H bonds, and 2 Si–Si between their own atoms. The film has just enough oxygen to close every shell. The learned potentials NEP89 and PET-MAD melted the film and cooled it over about 160 ps, with restraints that kept the faces' chosen bonds, the layers and a small dipole, and kept it from crystallising. It was chosen from several such quenches for a clean gap and a weak field in the channel, in r²SCAN. r²SCAN made and undid 24 defects in it, to let it settle, and relaxed its atoms and its period. A real interface has many local structures, and this is only one model.", "method": "XPS binding energies by ΔSCF in VASP 6.6.1, with plane waves to 420 eV and PAW potentials, in the screened hybrid HSE06, the meta-GGA r²SCAN and the GGA PBEsol, each self-consistent. A binding energy is the total energy with one core electron taken from one atom, less the ground state's, with the atoms held. The valence electrons relax about the hole. The hole is spherical and has no spin, and the other core electrons are frozen, so there are no multiplets, spin–orbit splittings, satellites or widths. The structures were relaxed beforehand in our DFT code's HSE06. The runs have the one k-point (¼, ¼, ¼). The electron leaves the cell, and the hole's periodic images are removed by this study's own solution of Komsa and Pasquarello's model, with the layers' calculated optical permittivities. That leaves a lone hole at its nearest interface, with the thick layer on each side going on for ever, and with any layer of under 8.5 Å between them as it is. No layer has free carriers. The defect has the lowest form that a search found near its site, from starts that were built by rule or proposed by learned potentials. It's named as it was built, and its bonds show what it became. Only a few of the added and near atoms have a hole. Most near ones were picked for a bond to an added atom or for the largest change of their potential in our DFT code, so they aren't typical. Each charge has the spin that a search for lower electronic states found in our DFT code, and keeps it with the hole. Of the charges that stayed at the defect, those given are up to three that HSE06 has lowest as the Fermi level crosses the gap of Si, with the one at its top, and the neutral one of a bare O vacancy. None under −4 was tried, and those over +4 only for some impurities and added protons. The defect's own images are removed by that model too, with static permittivities, and its cell is lined up with the clean stack at the far atoms. The PAW files are H, Hf_sv_GW, La, O and Si_GW. VASP's warning from BRMIX comes once, as a charged cell's run starts from neutral atoms' densities, and is harmless there. Where mixing didn't settle, a run went on by direct minimisation, and any error from FEXCP is that first try's.", "known_errors": "Against measurements, this study's HSE06 values (r²SCAN's at metals) were off on average by 0.32 eV (28.4%) in 55 shifts of atoms at interfaces or defects (with the right sign in 50 of the 51 of 0.3 eV or more), 0.33 eV (12.1%) in 16 shifts between layers (with the right sign in 16 of the 16 of 0.3 eV or more) and 0.42 eV (42% of a typical shift of 1 eV) in 38 lines counted from another element's or from a metal's Fermi level. Our marks are 25% with nine right signs in ten for each of the first two groups, and 0.5 eV for the third. By those, the first misses. Without GeO₂'s values, whose miss led us to change Ge's PAW file, the first group was 0.29 eV (26.6%) off, and the first misses. 49 more measured values have no calculated one. A measured peak's assignment to a bonding is itself often inferred, and some were measured on another shell, as Ga's and Ge's 3d. Of the shifts in the first two groups, Si's 36 were 0.20 eV (10.8%) off; O's 12 were 0.50 eV (32.1%) off. As a test of the frozen core, HSE06's shifts between gas molecules were set against all-electron ΔSCF in PySCF: Si 2p was, on average over 5 shifts, 0.26 eV (12%) too large; O 1s was, on average over 15 shifts, 0.02 eV (1%) off. In r²SCAN, a cell of twice the area moved six shifts in three clean stacks by up to 0.04 eV (4% of a shift of 1 eV), and a 4 × 4 mesh of k-points by up to 0.01. A shift between two layers includes this model's interface dipole. Its error can only be judged from the band offsets, which have the functional's own error too. Over this study's defects the size checks average 0.02, 0.03 and 0.07 eV at charges 0, ±1 and ±2 (about 9, 3 and 6% of the initial-state changes), though far-reaching forms have none. At ±3 and ±4, where few have one, the correction for the defect's images averages 0.4 eV (25%). No higher charge has one, so those are the least sure. ", "notes": ["An unpaired electron splits the lines of the atoms that it lies on, and the values are of the mean.", "No value is given where it wasn't run, as r²SCAN's hole had drawn electrons into an empty level. That is so in HSE06 for Si1 in charge +1 and Si1 in charge 0.", "No value is given where the hole pulls an empty level under the filled ones, and draws electrons into it, which sudden photoemission need not do. That is so in r²SCAN and PBEsol for Si1 in charge +1, O118 in charge +1 and Si1 in charge 0.", "No hole was made on La, as in tests that pulled its empty 4f shell under the filled levels, and didn't converge."], "conventions": "A shift is positive where the binding energy is higher, and counts from a layer's mean line in the clean stack: Si 2p from that of the Si and O 1s from that of the amorphous SiO₂ between interfaces 1 and 2. A mean line is that of the layer's regular inner atoms, with their mean initial state and the mean screening of up to three of them. A shift's initial-state part is that of the core's Kohn–Sham level in the ground state, and its final-state part is the rest, which comes from how the hole is screened. Each binding energy is calculated as a difference from the same line in a gas, and put on an absolute scale by the measured Si 2p at 107.3 eV in SiH₄ (as given in Ozaki, arXiv:1607.05544, 2016) and O 1s at 539.9 eV in H₂O (as given in Huang, J. Chem. Theory Comput., 20, 7990, 2024). A shift uses no measured value. The valence edge of Si is its bulk's, at the layer's middle in the clean stack, in each functional's own bands, and a crystal's includes spin–orbit coupling. Its distance from this cell's last filled level is our DFT code's, with r²SCAN's for PBEsol. A measurement from the Fermi level is higher by that level's height over the edge. An IAO charge is an atom's charge in our DFT code's intrinsic atomic orbitals, in HSE06, without the hole. Atoms keep their numbers in the clean stack. A depth counts from the plane that divides two layers, which an interface's own atoms can lie on either side of. Interface 1 is the upper (001) face of Si under SiO₂. Interface 2 is the first interface of SiO₂ with HfO₂. Interface 3 is the second interface of SiO₂ with HfO₂. Interface 4 is the lower (001) face of Si under SiO₂. Added atoms follow the last. A change is an atom's binding energy with the defect, less its own in the clean stack. Places in Å count from the defect's centre, with z across the layers. A size check is what a cell of twice the area, relaxed again, would add to a line's initial-state part, going by the potential at that atom in our DFT code's HSE06. The values don't include it.", "mean_lines_of_the_clean_stack": [{"line": "Si 2p", "layer": "Si", "inner_atoms": 64, "of_which_a_hole_counts_in_the_mean": 1, "shift_eV": "the zero", "Si 2p binding energy from the valence edge of Si, eV": {"HSE06": 99.15, "r²SCAN": 99.28, "PBEsol": 99.59}, "standard_deviation_of_their_initial_state_shifts_in_PBEsol_eV": 0.07, "slope_of_the_layer's_initial_state_shifts_along_z_in_PBEsol_eV_per_nm": 0.04, "part of the line that is screening by the other layers, in the continuum model, eV": 0.02}, {"line": "Si 2p", "layer": "amorphous SiO₂ between interfaces 1 and 2", "inner_atoms": 10, "of_which_a_hole_counts_in_the_mean": 3, "shift_eV": {"HSE06": 3.79, "r²SCAN": 3.88, "PBEsol": 3.49}, "Si 2p binding energy from the valence edge of Si, eV": {"HSE06": 102.93, "r²SCAN": 103.16, "PBEsol": 103.09}, "standard_deviation_of_their_initial_state_shifts_in_PBEsol_eV": 0.25, "slope_of_the_layer's_initial_state_shifts_along_z_in_PBEsol_eV_per_nm": 0.08, "part of the line that is screening by the other layers, in the continuum model, eV": -0.59}, {"line": "O 1s", "layer": "amorphous SiO₂ between interfaces 1 and 2", "inner_atoms": 15, "of_which_a_hole_counts_in_the_mean": 3, "shift_eV": "the zero", "O 1s binding energy from the valence edge of Si, eV": {"HSE06": 532.13, "r²SCAN": 532.43, "PBEsol": 532.57}, "standard_deviation_of_their_initial_state_shifts_in_PBEsol_eV": 0.16, "slope_of_the_layer's_initial_state_shifts_along_z_in_PBEsol_eV_per_nm": 0.08, "part of the line that is screening by the other layers, in the continuum model, eV": -0.53}, {"line": "O 1s", "layer": "amorphous HfO₂", "inner_atoms": 26, "of_which_a_hole_counts_in_the_mean": 3, "shift_eV": {"HSE06": -2.17, "r²SCAN": -2.19, "PBEsol": -2.09}, "O 1s binding energy from the valence edge of Si, eV": {"HSE06": 529.96, "r²SCAN": 530.24, "PBEsol": 530.49}, "standard_deviation_of_their_initial_state_shifts_in_PBEsol_eV": 0.27, "slope_of_the_layer's_initial_state_shifts_along_z_in_PBEsol_eV_per_nm": 0.19, "part of the line that is screening by the other layers, in the continuum model, eV": 0.0}, {"line": "Si 2p", "layer": "amorphous SiO₂ between interfaces 3 and 4", "inner_atoms": 10, "of_which_a_hole_counts_in_the_mean": 3, "shift_eV": {"HSE06": 3.65, "r²SCAN": 3.74, "PBEsol": 3.37}, "Si 2p binding energy from the valence edge of Si, eV": {"HSE06": 102.8, "r²SCAN": 103.03, "PBEsol": 102.96}, "slope_of_the_layer's_initial_state_shifts_along_z_in_PBEsol_eV_per_nm": -0.04, "part of the line that is screening by the other layers, in the continuum model, eV": -0.53}, {"line": "O 1s", "layer": "amorphous SiO₂ between interfaces 3 and 4", "inner_atoms": 14, "of_which_a_hole_counts_in_the_mean": 3, "shift_eV": {"HSE06": -0.21, "r²SCAN": -0.22, "PBEsol": -0.2}, "O 1s binding energy from the valence edge of Si, eV": {"HSE06": 531.92, "r²SCAN": 532.21, "PBEsol": 532.37}, "standard_deviation_of_their_initial_state_shifts_in_PBEsol_eV": 0.18, "slope_of_the_layer's_initial_state_shifts_along_z_in_PBEsol_eV_per_nm": -0.04, "part of the line that is screening by the other layers, in the continuum model, eV": -0.53}], "the_same_atoms_in_the_clean_stack": [{"atom": "Si1", "place": "0.7 Å into the Si from interface 4", "bonds_angstrom": {"H111": 1.469, "Si9": 2.333, "Si10": 2.342, "Si8": 2.432}, "iao_charge": 0.07, "Si 2p shift, eV": {"HSE06": -0.09, "r²SCAN": -0.08, "PBEsol": -0.11}, "parts_of_PBEsol's_shift_eV": {"initial_state": -0.32, "final_state": 0.21}}, {"atom": "O118", "place": "0.9 Å into the amorphous SiO₂ from interface 4", "bonds_angstrom": {"Si223": 1.626, "Si8": 1.666}, "bond_angles_degrees": [135], "iao_charge": -0.9, "O 1s shift, eV": {"HSE06": -0.86, "r²SCAN": -0.87, "PBEsol": -0.84}, "parts_of_PBEsol's_shift_eV": {"initial_state": -0.08, "final_state": -0.76}}], "with_the_defect": [{"charge": "+1", "net_spin_moment_mu_B": 0, "Fermi levels at which our DFT code's HSE06 has it lowest of the charges that stayed at the defect, in eV over the valence edge of Si where that layer comes nearest, in a gap of 1.13 eV": [0.0, 0.14], "place": "0.9 Å into the Si from interface 4", "atoms_with_a_hole": [{"atom": "Si1", "which": "0.0 Å from the defect's centre", "place": "0.9 Å into the Si from interface 4", "bonds_angstrom": {"Si10": 2.311, "Si9": 2.314, "Si8": 2.427}, "bond_angles_degrees": [112, 113, 120], "iao_charge": 0.22, "size_check_eV": -0.04}, {"atom": "O118", "which": "3.5 Å from the defect's centre", "place": "0.9 Å into the amorphous SiO₂ from interface 4", "bonds_angstrom": {"Si223": 1.639, "Si8": 1.641}, "bond_angles_degrees": [136], "iao_charge": -0.89, "O 1s shift, eV": {"HSE06": -0.51}, "change_eV": {"HSE06": 0.35}, "size_check_eV": 0.02}], "near_atoms_angstrom": {"Si1": [0.0, 0.0, 0.0], "Si10": [1.96, -0.78, 0.95], "Si9": [-0.66, 2.06, 0.83], "Si8": [-1.63, -1.77, -0.35], "Si22": [-1.94, 0.65, 2.31], "O145": [0.58, -0.8, -3.0], "Si19": [0.65, -2.18, 2.31], "Si14": [-3.25, -0.71, 0.93], "O118": [-2.24, -2.04, -1.85], "Si11": [-0.6, -3.52, 0.81], "Si4": [2.97, -2.24, -0.58], "Si25": [-0.63, -0.75, 3.64], "O114": [3.08, -1.33, -1.93], "Si170": [2.22, -0.62, -3.13], "Si6": [-2.27, 3.2, -0.45], "O109": [-3.26, 2.03, -1.0], "O196": [2.4, 0.98, -3.01]}, "PBEsol's initial-state changes of the near atoms' lines, with no hole, eV": {"Si1 2p": 1.44, "Si10 2p": 0.47, "Si9 2p": 0.72, "Si8 2p": 0.44, "Si22 2p": 0.57, "O145 1s": 0.34, "Si19 2p": 0.39, "Si14 2p": 0.32, "O118 1s": 0.34, "Si11 2p": 0.28, "Si4 2p": 0.35, "Si25 2p": 0.26, "O114 1s": 0.23, "Si170 2p": 0.11, "O196 1s": 0.13}}, {"charge": "0", "net_spin_moment_mu_B": 1, "hirshfeld_spins_in_dft's_HSE06": {"Si1": 0.53}, "Fermi levels at which our DFT code's HSE06 has it lowest of the charges that stayed at the defect, in eV over the valence edge of Si where that layer comes nearest, in a gap of 1.13 eV": [0.15, 1.04], "place": "0.7 Å into the Si from interface 4", "atoms_with_a_hole": [{"atom": "Si1", "which": "0.0 Å from the defect's centre", "place": "0.7 Å into the Si from interface 4", "bonds_angstrom": {"Si10": 2.329, "Si9": 2.334, "Si8": 2.405}, "bond_angles_degrees": [107, 109, 113], "iao_charge": -0.05, "size_check_eV": -0.01}, {"atom": "O118", "which": "3.5 Å from the defect's centre", "place": "0.9 Å into the amorphous SiO₂ from interface 4", "bonds_angstrom": {"Si223": 1.626, "Si8": 1.665}, "bond_angles_degrees": [135], "iao_charge": -0.9, "O 1s shift, eV": {"HSE06": -0.88, "r²SCAN": -0.89, "PBEsol": -0.87}, "parts_of_PBEsol's_shift_eV": {"initial_state": -0.08, "final_state": -0.79}, "change_eV": {"HSE06": -0.02, "r²SCAN": -0.02, "PBEsol": -0.03}, "parts_of_PBEsol's_change_eV": {"initial_state": 0.0, "final_state": -0.03}, "size_check_eV": 0.0}], "near_atoms_angstrom": {"Si1": [0.0, 0.0, 0.0], "Si10": [1.84, -0.85, 1.15], "Si9": [-0.77, 1.9, 1.12], "Si8": [-1.64, -1.76, -0.1], "O145": [0.51, -0.97, -2.83], "Si22": [-2.08, 0.61, 2.58], "Si19": [0.59, -2.24, 2.54], "O118": [-2.31, -2.1, -1.59], "Si14": [-3.32, -0.78, 1.18], "Si170": [2.14, -0.73, -2.9], "Si4": [2.89, -2.31, -0.33], "O196": [2.29, 0.87, -2.83], "O114": [3.01, -1.44, -1.72], "Si11": [-0.68, -3.57, 1.04], "Si6": [-2.32, 3.1, -0.18], "O274": [0.47, 2.89, -2.58], "O109": [-3.34, 1.96, -0.76]}, "PBEsol's initial-state changes of the near atoms' lines, with no hole, eV": {"Si1 2p": 0.3, "Si10 2p": 0.03, "Si9 2p": 0.18, "Si8 2p": -0.01, "O145 1s": 0.12, "Si22 2p": 0.08, "Si19 2p": 0.01, "O118 1s": 0.0, "Si14 2p": 0.0, "Si170 2p": 0.01, "Si4 2p": -0.01, "O196 1s": 0.0, "O114 1s": -0.01, "Si11 2p": -0.02, "Si6 2p": 0.0, "O274 1s": 0.01, "O109 1s": 0.0}}, {"charge": "−1", "net_spin_moment_mu_B": 0, "Fermi levels at which our DFT code's HSE06 has it lowest of the charges that stayed at the defect, in eV over the valence edge of Si where that layer comes nearest, in a gap of 1.13 eV": [1.04, 1.13], "place": "0.4 Å into the Si from interface 4", "atoms_with_a_hole": [{"atom": "Si1", "which": "0.0 Å from the defect's centre", "place": "0.4 Å into the Si from interface 4", "bonds_angstrom": {"Si9": 2.345, "Si10": 2.349, "Si8": 2.42}, "bond_angles_degrees": [98, 101, 105], "iao_charge": -0.34, "Si 2p shift, eV": {"HSE06": -1.58, "r²SCAN": -1.53, "PBEsol": -1.31}, "parts_of_PBEsol's_shift_eV": {"initial_state": -1.19, "final_state": -0.12}, "change_eV": {"HSE06": -1.49, "r²SCAN": -1.46, "PBEsol": -1.19}, "parts_of_PBEsol's_change_eV": {"initial_state": -0.87, "final_state": -0.32}, "size_check_eV": -0.02}, {"atom": "O118", "which": "3.5 Å from the defect's centre", "place": "0.9 Å into the amorphous SiO₂ from interface 4", "bonds_angstrom": {"Si223": 1.615, "Si8": 1.694}, "bond_angles_degrees": [134], "iao_charge": -0.91, "O 1s shift, eV": {"HSE06": -1.37, "r²SCAN": -1.35, "PBEsol": -1.24}, "parts_of_PBEsol's_shift_eV": {"initial_state": -0.45, "final_state": -0.79}, "change_eV": {"HSE06": -0.51, "r²SCAN": -0.48, "PBEsol": -0.41}, "parts_of_PBEsol's_change_eV": {"initial_state": -0.38, "final_state": -0.03}, "size_check_eV": -0.04}], "near_atoms_angstrom": {"Si1": [0.0, 0.0, 0.0], "Si9": [-0.84, 1.69, 1.39], "Si10": [1.66, -0.95, 1.37], "Si8": [-1.63, -1.79, 0.15], "O145": [0.44, -1.21, -2.64], "Si170": [2.05, -0.9, -2.66], "O118": [-2.36, -2.2, -1.32], "O196": [2.19, 0.71, -2.68], "Si22": [-2.19, 0.48, 2.85], "O114": [2.92, -1.58, -1.47], "O274": [0.4, 2.78, -2.37], "Si4": [2.77, -2.42, -0.05], "Si19": [0.51, -2.37, 2.79], "Si6": [-2.38, 2.93, 0.12], "Si14": [-3.38, -0.93, 1.43], "Si249": [1.94, 2.26, -2.36], "O112": [2.63, 2.64, -0.98]}, "PBEsol's initial-state changes of the near atoms' lines, with no hole, eV": {"Si1 2p": -0.87, "Si9 2p": -0.35, "Si10 2p": -0.4, "Si8 2p": -0.49, "O145 1s": -0.15, "Si170 2p": -0.12, "O118 1s": -0.38, "O196 1s": -0.19, "Si22 2p": -0.32, "O114 1s": -0.24, "O274 1s": -0.21, "Si4 2p": -0.33, "Si19 2p": -0.37, "Si249 2p": -0.16, "O112 1s": -0.19}}], "agreement_of_the_functionals_on_the_changes": {"margin": 0.1, "all methods": {"on_each_atom's_sign": {"agree": 2, "disagree": 0, "too_close_to_tell": 1}, "on_each_pair's_order": {"agree": 3, "disagree": 0}}, "r²SCAN against HSE06": {"on_each_atom's_sign": {"agree": 2, "disagree": 0, "too_close_to_tell": 1}, "on_each_pair's_order": {"agree": 3, "disagree": 0}, "mean_difference": 0.02, "mean_absolute_difference_as_percent_of_the_mean_size": 3.0, "mean_absolute_difference_in_changes_between_atoms_as_percent_of_their_mean_size": 2.0}, "PBEsol against HSE06": {"on_each_atom's_sign": {"agree": 2, "disagree": 0, "too_close_to_tell": 1}, "on_each_pair's_order": {"agree": 3, "disagree": 0}, "mean_difference": 0.13, "mean_absolute_difference_as_percent_of_the_mean_size": 20.3, "mean_absolute_difference_in_changes_between_atoms_as_percent_of_their_mean_size": 21.1}}, "median minutes for one hole on 32 CPUs, with each functional starting from the last one's orbitals": {"PBEsol": 40.5, "r²SCAN": 16.1, "HSE06": 69.0}, "run_times": ["single points of the ground state in VASP, in PBEsol, then r²SCAN, then HSE06, 4 runs (286 to 287 atoms): 6,399 to 15,430 s each on 32 vCPUs (AMD EPYC).", "single points with a core hole in VASP, in PBEsol, then r²SCAN, then HSE06, 22 runs (286 to 287 atoms): 4,664 to 14,562 s each on 32 vCPUs (AMD EPYC, Intel Xeon).", "single points with a core hole in VASP, in PBEsol, then r²SCAN, 2 runs (286 atoms): 3,185 to 5,239 s each on 32 vCPUs (AMD EPYC, Intel Xeon).", "single points with a core hole and no empty bands in VASP, from PBEsol's ground state, in PBEsol, then r²SCAN (286 atoms): 3,253 s on 32 vCPUs (AMD EPYC)."]}